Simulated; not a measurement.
{"formula": "Ti5RuRh4", "space_group": "P4/mmm", "property": "plasma frequency and Fermi velocity", "method": {"name": "r²SCAN", "program": "The DFT code and BoltzTraP2 26.3.1", "known_error": "In our tests on 28 metals, its plasma frequencies missed the measured ones by 13% in the median and were mostly too high, most of all in the magnets Fe and FeSn, at 1.7 and 2.6 times the measured."}, "notes": ["BoltzTraP2 interpolated the bands from 891 irreducible k-points. The sums over the Fermi surface are at 300 K, without spin–orbit coupling. The plasma frequency is Drude's, unscreened. All electrons are taken to have one mean free path λ, which isn't calculated. Correlations that make electrons heavier are left out."], "structure": {"cell": {"a": 3.125, "c": 15.018}, "sites": [["Ti", "1a", 0, 0, 0], ["Ti", "2g", 0, 0, 0.1993], ["Ti", "2g", 0, 0, 0.4007], ["Ru", "1d", 0.5, 0.5, 0.5], ["Rh", "2h", 0.5, 0.5, 0.0999], ["Rh", "2h", 0.5, 0.5, 0.2987]], "relaxed_in": "r²SCAN", "starting_structure": "a calculated one from the Alexandria database"}, "values": {"plasma_frequency_eV": 4.93, "rms_fermi_velocity_1e5_m_per_s": 3.76, "resistivity_times_mean_free_path_1e-16_ohm_m2": 7.93, "lowest_plasma_frequency_eV": 3.51, "highest_plasma_frequency_eV": 5.51, "resistivity_times_mean_free_path_along_best_axis_1e-16_ohm_m2": 6.29, "resistivity_times_mean_free_path_along_worst_axis_1e-16_ohm_m2": 16.5}, "ground_state": {"method": "r²SCAN", "program": "dft", "energy_above_hull_meV_per_atom": 33, "magnetic_order": "none"}, "notes_on_the_results": {"notes": ["The plasma frequency is 5.51 eV in the ab plane and 3.51 along c, with a root mean square of 4.93. On their own k-mesh, these sums have 0.97 states per eV and atom at the Fermi level.", "The resistivity times λ is 6.29 × 10⁻¹⁶ Ω m² in the ab plane and 16.5 along c, with a harmonic mean of 7.93."]}, "run_times": {"this_property": ["r²SCAN single point with band energies (10 atoms, 324 k-points, bands at 63 k-points): 15 s on 4 vCPUs (AMD EPYC).", "r²SCAN single point with band energies, 6 runs (10 atoms, 324 k-points): from 8 s (bands at 144 k-points) to 22 s (bands at 891 k-points) on 16 vCPUs (AMD EPYC), summing to 89 s.", "BoltzTraP2, band interpolation and Boltzmann transport, 4 runs (10 atoms, 11 bands): from 4 s (63 irreducible k-points) to 11 s (891 irreducible k-points) on 4 vCPUs (AMD EPYC), summing to 26 s.", "Together these used 26 vCPU-minutes."]}}